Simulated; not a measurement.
{"formula": "Ba6RhPt2Ag", "space_group": "R3", "property": "Bader charges", "method": {"name": "r²SCAN, with Bader's analysis of the density", "program": "our DFT code", "known_error": "In our tests on over 100 crystals, our DFT code's and VASP's mean charges of an element differed by 0.01 e in the median, and by about 0.3 e at most, in perchlorates, where our DFT code's match a calculation with all the electrons."}, "notes": ["A Bader charge is not an oxidation state: in a salt it's usually smaller, and in an alloy it also counts how the atoms share the space.", "Our own script averages the atoms' charges, and gives any maximum of the density on a bond between two like atoms of a non-metal or metalloid to those atoms.", "Electrons between the atoms, as in an electride, count as an atom's unless the density has a maximum there.", "The values leave out spin–orbit coupling."], "structure": {"cell": {"a": 7.887, "c": 22.274}, "sites": [["Ba", "9b", -0.0005, 0.3313, 0], ["Ba", "9b", 0.0452, 0.6944, 0.826], ["Rh", "3a", 0, 0, 0.0736], ["Pt", "3a", 0, 0, 0.2541], ["Pt", "3a", 0, 0, 0.7455], ["Ag", "3a", 0, 0, 0.5695]], "relaxed_in": "r²SCAN", "starting_structure": "a calculated one from the Alexandria database"}, "values": {"mean_charges_e": {"Ba": 1.05, "Rh": -1.76, "Pt": -1.67, "Ag": -1.21}, "mean_basin_volumes_Å3": {"Ba": 36.4, "Rh": 43.2, "Pt": 44.4, "Ag": 49.7}}, "ground_state": {"method": "r²SCAN", "program": "our DFT code", "energy_above_hull_meV_per_atom": 64, "magnetic_order": "none"}, "run_times": {"this_property": ["Our DFT code, r²SCAN single point with Bader charges (10 atoms, 245 k-points): 25 s on 16 vCPUs (AMD EPYC)."]}}